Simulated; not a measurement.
{"material": "amorphous Si₄₂Se₅₈", "nominal_atomic_percent": {"Se": 58.0, "Si": 42.0}, "how_its_cells_were_made": "A learned potential (a NEP) cooled 6 melts of about 100 atoms (starting temperature 1200 K) at 0.7 K/ps, under 0.3 GPa, and another, PET-MAD, annealed them. VASP, in r²SCAN+rVV10 without spin, then relaxed each glass's atoms and volume at 0 K. The melts were cooled under a load, which was chosen to bring six trial glasses near their measured densities. So fast a quench leaves more disorder than a real glass has, and the composition may really crystallise or unmix.", "cell": "Number 4 of 6. One cell's values scatter about the glass's.", "atoms_in_the_cell": {"Se": 58, "Si": 42}, "structure": {"method": "A learned potential's quench, last relaxed in r²SCAN+rVV10 by our DFT code.", "cubic_cell_side_angstrom": 14.786, "positions_angstrom": {"Se": [[4.45, 3.81, 13.84], [6.45, 13.81, 3.12], [4.12, 9.02, 10.96], [6.47, 4.56, 6.67], [8.52, 2.29, 8.93], [2.21, 6.56, 12.88], [10.54, 6.48, 11.87], [0.01, 1.66, 9.32], [14.22, 12.49, 14.07], [13.47, 12.8, 8.33], [4.85, 1.93, 8.55], [14.3, 1.32, 12.84], [4.18, 6.69, 8.01], [6.62, 11.31, 9.17], [6.62, 8.75, 6.25], [12.5, 4.03, 2.19], [14.78, 3.84, 6.6], [0.25, 7.43, 7.05], [13.76, 4.83, 12.92], [8.42, 7.16, 3.29], [7.71, 9.06, 11.63], [8.52, 10.93, 3.77], [14.7, 7.57, 0.85], [8.27, 9.73, 0.36], [12.29, 13.99, 11.19], [1.07, 3.81, 0.41], [13.75, 0.85, 1.58], [5.91, 6.99, 13.79], [0.99, 10.91, 10.91], [7.75, 12.86, 12.38], [12.45, 4.82, 9.2], [10.21, 11.25, 9.98], [7.51, 1.35, 5.55], [1.52, 5.03, 9.78], [11.76, 9.48, 14.51], [10.95, 2.54, 11.75], [8.24, 4.02, 13.63], [3.43, 3.31, 3.85], [5.3, 13.38, 6.54], [2.74, 10.08, 14.42], [3.34, 10.04, 7.37], [11.01, 12.62, 1.7], [9.68, 6.46, 6.91], [12.36, 8.82, 9.3], [10.65, 11.03, 6.67], [5.53, 8.66, 2.26], [1.7, 13.08, 5.95], [13.45, 0.54, 5.74], [0.62, 5.58, 3.75], [3.4, 6.41, 1.66], [5.14, 12.21, 0.42], [6.0, 4.74, 10.68], [3.1, 13.49, 9.43], [13.62, 11.79, 4.54], [10.07, 1.3, 0.8], [2.91, 0.04, 2.37], [3.35, 11.3, 3.31], [11.91, 8.71, 4.28]], "Si": [[1.06, 3.27, 4.12], [12.65, 5.84, 11.23], [5.68, 0.16, 4.9], [10.15, 11.03, 0.25], [1.27, 8.36, 13.96], [13.9, 7.77, 10.66], [12.62, 10.21, 5.85], [7.74, 9.21, 2.48], [8.12, 11.18, 10.87], [3.96, 14.79, 7.73], [12.96, 10.8, 13.08], [6.26, 4.89, 12.95], [0.96, 7.2, 9.25], [12.14, 2.29, 0.77], [14.52, 3.9, 8.91], [4.21, 10.36, 1.41], [6.16, 9.2, 9.96], [0.19, 11.08, 8.76], [8.57, 7.87, 5.5], [2.28, 0.6, 6.22], [3.05, 8.39, 9.05], [12.66, 2.85, 13.28], [0.29, 1.64, 7.01], [13.89, 9.3, 7.66], [9.93, 9.64, 5.03], [7.82, 5.81, 8.07], [6.81, 2.44, 7.43], [1.21, 5.78, 1.57], [12.96, 14.29, 13.36], [3.58, 1.12, 4.29], [9.58, 4.39, 11.81], [2.22, 11.93, 8.01], [9.78, 12.6, 13.37], [6.27, 7.61, 8.2], [3.93, 5.99, 14.29], [10.94, 14.15, 14.72], [4.4, 13.1, 2.38], [14.13, 13.23, 6.21], [8.13, 4.34, 9.91], [14.58, 2.94, 2.14], [14.62, 9.36, 12.24], [11.36, 12.01, 11.77]]}}, "density": {"method": "The volume that VASP's r²SCAN+rVV10 gave after the learned potential's quench.", "known_error": "It was about 4% under the measured density in 32 chalcogenide glasses and films.", "g_per_cm3": 2.96}, "thermal_conductivity": {"method": "Calculated by the harmonic theory of Allen and Feldman, in r²SCAN+rVV10 without spin, by our plane-wave PAW DFT code. That relaxed the cell's atoms again at its volume, to 0.003 eV/Å, and found its force constants by perturbation theory, at 300 eV and Γ. They were interpolated to 4×4×4 wavevectors, with the long-ranged forces of the Born charges. A mode's diffusivity sums its couplings to the others by the heat flux, and we gave that sum's delta function a Gaussian's standard deviation of 0.56 meV, which is four spacings of the lower half of the modes. The modes have Bose–Einstein statistics, and the structure is frozen at every temperature. Anharmonicity, the long free paths of sound waves, any electrons' heat and a film's interfaces are left out.", "known_error": "It usually reads low, and it failed its check on changes. For about 35 chalcogenide glasses and films at room temperature, it gave a median of about 0.75 of the measured value, and 0.6 to 1.15 for eight in ten. Most bulk selenides read about 0.7, as did Ge₂Sb₂Te₅, the best-measured film, while one laboratory's films and two Te-rich glasses mostly read high. It followed the changes among bulk Ge–Ga–Se glasses, but among like tellurides it did worse than assuming none. Other temperatures are unchecked, and many such glasses soften or crystallise below 600 K.", "at_300_k_w_per_m_k": 0.162, "along_x_y_and_z_at_300_k_w_per_m_k": [0.174, 0.178, 0.135], "by_temperature_w_per_m_k": {"100 K": 0.126, "150 K": 0.142, "200 K": 0.152, "250 K": 0.158, "300 K": 0.162, "400 K": 0.167, "500 K": 0.169, "600 K": 0.171}}, "dielectric_response": {"method": "Perturbation theory in r²SCAN+rVV10 by our DFT code, on one shifted k-point, with the ions' part from the harmonic modes at Γ. One soft mode can dominate that part in a cell.", "known_error": "These weren't checked against measurements, and defect levels in a quenched cell's gap can inflate them. In 99 chalcogenide cells the electronic constant was a median 6% above that of a method in VASP, and the static one 9%.", "electronic_dielectric_constant": 4.92, "static_dielectric_constant": 6.3, "mean_born_charges_e": {"Se": -1.23, "Si": 1.69}}, "run_times": ["r²SCAN+rVV10 relaxation, perturbation theory with a field and Allen–Feldman sums in our DFT code (100 atoms): 939 s on 16 vCPUs (AMD EPYC)."]}